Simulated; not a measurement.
{"conductor": "Ta2N (anti-CdI2 type)", "space_group": "P-3m1 (164)", "shape": "a free-standing (0001) film with both faces ending in Ta that, as cut, lies 1.26 Å above the next layer, of N", "atoms_in_the_bare_cut's_repeat": "Ta2N", "nominal_thickness_nm_at_r²SCAN's_lattice": 0.49, "series": ["The (0001) films of Ta2N (anti-CdI2 type) with both faces ending in Ta that, as cut, lies 1.26 Å above the next layer, of N"], "about": "The ballistic conductance counts the channels that are open along the current, with the atoms at rest. It's the most that this perfect periodic structure could pass, with ideal contacts, and isn't a resistivity: a real line conducts far less once it's longer than a mean free path, and roughness can scatter its surface's states most.", "method": "Plane-wave PAW DFT in VASP, in r²SCAN, PBEsol, RPBE and PBEsol+SOC, at 450 eV, with the datasets N and Ta_pv, about 15 Å of vacuum and no dipole correction. The structure is r²SCAN's, and in PBEsol and RPBE it's scaled evenly to that method's own bulk volume, without being relaxed again. PBEsol+SOC adds spin–orbit coupling to PBEsol's converged potential, without further self-consistency. The self-consistent run, which gives the work function, has a Gaussian smearing of 0.06 eV, and k-points that span 60 Å or more. In its fixed potential we took the bands and their slopes at 319 k-points in r²SCAN, on a mesh that is 2 times as fine near the Fermi level. Our own script then continued each level linearly across its cell of that mesh, found the chemical potential at 300 K, and averaged the number of open channels over the electrons' energies. The bulk's values are calculated likewise, along the same direction. The nominal thickness is that of a layer that holds the conductor's atoms at the bulk's mean volume for an atom. The excess energy is at 0 K, over as much of the bulk crystal as its atoms make. 1 fΩ m² is 10⁻¹⁵ Ω m², and one quantum is 77.5 µS.", "structure_found_by": "It's a flat cut through the crystal. It keeps r²SCAN's bulk lattice along its plane, in the shortest repeat. PBEsol relaxed all its atoms, both as cut and from a shaken start with no symmetry. The shaken one ended no lower, to within 4 meV, so r²SCAN then relaxed the other. Longer repeats and other packings weren't searched, so it needn't be the lowest form, and a real film might reconstruct or break up. r²SCAN's relaxation has 0.1 eV of smearing, and k-points that span 40 Å or more. With those it also tried a start with parallel moments and one with mixed signs. No moment of 0.1 μB stayed that lowers the cell by 3 meV, so the final runs start with no spin.", "tests": "Our sums gave free electrons' exact conductance within 1% in one, two and three dimensions, but they can miscount at a node or a small gap, usually upwards, unless the mesh there is very fine. Several metals' bulk conductances are within about 1% of those that a second code, our DFT code, gave by another method, and CoSi's and CuAl2's within 3%. A finer mesh moved most tested bulks' by at most about 1%. In seven films, of Cu, Ru, Mo, NiAl, MoP, CoSi and NbAs, a cutoff of 600 eV, 5 Å more vacuum, denser k-points or a finer mesh for the bands moved r²SCAN's conductance by at most 1.1%, its excess energy by 0.4% and its work function by 0.03 eV (0.7%). ", "lab_check": "The conductance hasn't been checked against measurements. The work functions missed our check, on 24 clean faces of ten elements, in films of 1.5 nm or more, against Derry, Kern and Worth's recommended values (as arXiv:1902.07811 quotes them). On average r²SCAN's were 0.28 eV (5.9%) off, PBEsol's 0.20 eV (4.2%) and RPBE's 0.41 eV (8.7%), mostly too low, where our mark was 5%. Their changes between faces were 38 to 43% off, against a mark of 35%, though about 89% had the right sign.", "results": {"r²SCAN": {"ballistic_conductance_along": {"[11-20]": {"in_quanta_of_2e2_over_h_per_nm_of_width": 5.84, "per_area_of_the_cross_section_per_fOhm_m2": 0.924, "the_bulk's_per_fOhm_m2": 0.703, "over_the_bulk's": 1.31, "quanta_with_the_chemical_potential_shifted_by_eV": {"-0.2": 5.11, "-0.1": 5.52, "+0.1": 6.21, "+0.2": 6.34}, "conductivity_over_the_bulk's_if_all_states_had_one_lifetime": 1.26}, "[1-100]": {"in_quanta_of_2e2_over_h_per_nm_of_width": 5.98, "per_area_of_the_cross_section_per_fOhm_m2": 0.946, "the_bulk's_per_fOhm_m2": 0.706, "over_the_bulk's": 1.34, "quanta_with_the_chemical_potential_shifted_by_eV": {"-0.2": 5.2, "-0.1": 5.64, "+0.1": 6.37, "+0.2": 6.56}, "conductivity_over_the_bulk's_if_all_states_had_one_lifetime": 1.26}}, "density_of_states_at_the_chemical_potential_per_eV_and_atom_of_the_conductor": 0.497, "the_bulk's_density_of_states": 0.38, "work_function_eV": 4.88, "excess_energy_eV_per_atom": 1.082, "excess_energy_per_nominal_surface_J_m2": 3.18}, "PBEsol": {"lengths_scaled_by": 0.9957, "ballistic_conductance_along": {"[11-20]": {"in_quanta_of_2e2_over_h_per_nm_of_width": 5.54, "per_area_of_the_cross_section_per_fOhm_m2": 0.881, "the_bulk's_per_fOhm_m2": 0.692, "over_the_bulk's": 1.27, "quanta_with_the_chemical_potential_shifted_by_eV": {"-0.2": 5.53, "-0.1": 5.28, "+0.1": 5.87, "+0.2": 6.18}, "conductivity_over_the_bulk's_if_all_states_had_one_lifetime": 1.22}, "[1-100]": {"in_quanta_of_2e2_over_h_per_nm_of_width": 5.68, "per_area_of_the_cross_section_per_fOhm_m2": 0.904, "the_bulk's_per_fOhm_m2": 0.697, "over_the_bulk's": 1.3, "quanta_with_the_chemical_potential_shifted_by_eV": {"-0.2": 5.63, "-0.1": 5.4, "+0.1": 6.07, "+0.2": 6.43}, "conductivity_over_the_bulk's_if_all_states_had_one_lifetime": 1.22}}, "density_of_states_at_the_chemical_potential_per_eV_and_atom_of_the_conductor": 0.465, "the_bulk's_density_of_states": 0.377, "work_function_eV": 4.93, "excess_energy_eV_per_atom": 1.085, "excess_energy_per_nominal_surface_J_m2": 3.21}, "RPBE": {"lengths_scaled_by": 1.009, "ballistic_conductance_along": {"[11-20]": {"in_quanta_of_2e2_over_h_per_nm_of_width": 5.57, "per_area_of_the_cross_section_per_fOhm_m2": 0.873, "the_bulk's_per_fOhm_m2": 0.679, "over_the_bulk's": 1.29, "quanta_with_the_chemical_potential_shifted_by_eV": {"-0.2": 5.06, "-0.1": 5.27, "+0.1": 5.93, "+0.2": 6.18}, "conductivity_over_the_bulk's_if_all_states_had_one_lifetime": 1.24}, "[1-100]": {"in_quanta_of_2e2_over_h_per_nm_of_width": 5.71, "per_area_of_the_cross_section_per_fOhm_m2": 0.896, "the_bulk's_per_fOhm_m2": 0.682, "over_the_bulk's": 1.31, "quanta_with_the_chemical_potential_shifted_by_eV": {"-0.2": 5.16, "-0.1": 5.39, "+0.1": 6.11, "+0.2": 6.43}, "conductivity_over_the_bulk's_if_all_states_had_one_lifetime": 1.24}}, "density_of_states_at_the_chemical_potential_per_eV_and_atom_of_the_conductor": 0.5, "the_bulk's_density_of_states": 0.4, "work_function_eV": 4.7, "excess_energy_eV_per_atom": 0.977, "excess_energy_per_nominal_surface_J_m2": 2.82}, "PBEsol+SOC": {"lengths_scaled_by": 0.9957, "ballistic_conductance_along": {"[11-20]": {"in_quanta_of_2e2_over_h_per_nm_of_width": 5.43, "per_area_of_the_cross_section_per_fOhm_m2": 0.864, "the_bulk's_per_fOhm_m2": 0.655, "over_the_bulk's": 1.32, "quanta_with_the_chemical_potential_shifted_by_eV": {"-0.2": 5.25, "-0.1": 5.15, "+0.1": 5.77, "+0.2": 6.07}, "conductivity_over_the_bulk's_if_all_states_had_one_lifetime": 1.27}, "[1-100]": {"in_quanta_of_2e2_over_h_per_nm_of_width": 5.58, "per_area_of_the_cross_section_per_fOhm_m2": 0.887, "the_bulk's_per_fOhm_m2": 0.659, "over_the_bulk's": 1.35, "quanta_with_the_chemical_potential_shifted_by_eV": {"-0.2": 5.35, "-0.1": 5.27, "+0.1": 5.97, "+0.2": 6.32}, "conductivity_over_the_bulk's_if_all_states_had_one_lifetime": 1.27}}, "density_of_states_at_the_chemical_potential_per_eV_and_atom_of_the_conductor": 0.467, "the_bulk's_density_of_states": 0.367}}, "agreement_on_the_conductance_per_area": {"[11-20]": {"range_across_methods_as_percent_of_their_mean": 7, "it_is": "above the bulk's in every method"}, "[1-100]": {"range_across_methods_as_percent_of_their_mean": 6, "it_is": "above the bulk's in every method"}}, "inside_the_film": {"about": "In r²SCAN. The shares of the conductance along [11-20] weigh each state by its projections on the atoms' spheres, which favour d orbitals.", "layers": 3, "spacings_of_the_top_layers_in_the_bulk_and_here_A": [[1.261, 1.177], [1.261, 1.177]], "percent_of_the_conductance_by_layer_from_the_top": [["Ta", 44.6], ["N", 10.7], ["Ta", 44.6]]}, "structure_in_r²SCAN": {"repeat_A": [[3.0754, 0.0, 0.0], [1.5377, 2.6633, 0.0]], "currents'_directions": {"[11-20]": [1.0, 0.0, 0.0], "[1-100]": [0.0, -1.0, 0.0]}, "atoms_A": [["Ta", 3.075, 1.776, 7.573], ["N", 4.613, 2.663, 8.75], ["Ta", 1.538, 0.888, 9.927]]}, "run_times": ["r²SCAN relaxation of a bulk crystal, in VASP, 2 runs (3 atoms): 51 to 266 s each on 16 vCPUs (AMD EPYC).", "r²SCAN bands of a bulk crystal, in VASP (3 atoms): 279 s on 32 vCPUs (Intel Xeon).", "PBEsol relaxation of a bulk crystal, in VASP, 2 runs (3 atoms): 14 to 103 s each on 16 vCPUs (AMD EPYC).", "PBEsol bands of a bulk crystal, in VASP (3 atoms): 78 s on 32 vCPUs (AMD EPYC).", "RPBE relaxation of a bulk crystal, in VASP, 2 runs (3 atoms): 65 to 81 s each on 16 vCPUs (AMD EPYC).", "RPBE bands of a bulk crystal, in VASP (3 atoms): 139 s on 32 vCPUs (AMD EPYC).", "PBEsol bands with spin–orbit coupling of a bulk crystal, in VASP (3 atoms): 361 s on 32 vCPUs (Intel Xeon).", "PBEsol relaxation of a film, in VASP, 2 runs (3 atoms): 18 to 82 s each on 16 vCPUs (AMD EPYC, Intel Xeon).", "r²SCAN relaxation of a film, in VASP (3 atoms): 123 s on 16 vCPUs (AMD EPYC).", "r²SCAN single point of a film, in VASP, 2 runs (3 atoms): 110 to 129 s each on 16 vCPUs (AMD EPYC, Intel Xeon).", "r²SCAN bands of a film, in VASP (3 atoms): 259 s on 16 vCPUs (AMD EPYC).", "r²SCAN single point of a bulk crystal, in VASP (3 atoms): 77 s on 16 vCPUs (Intel Xeon).", "PBEsol bands of a film, in VASP (3 atoms): 106 s on 16 vCPUs (AMD EPYC).", "PBEsol single point of a bulk crystal, in VASP (3 atoms): 30 s on 16 vCPUs (AMD EPYC).", "RPBE bands of a film, in VASP (3 atoms): 141 s on 16 vCPUs (AMD EPYC).", "RPBE single point of a bulk crystal, in VASP (3 atoms): 27 s on 16 vCPUs (Intel Xeon).", "PBEsol bands with spin–orbit coupling of a film, in VASP (3 atoms): 614 s on 16 vCPUs (Intel Xeon)."]}